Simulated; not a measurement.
{"formula": "Y2SnGe2", "space_group": "Cmmm", "property": "electric field gradients and quadrupole couplings", "method": {"name": "r²SCAN", "program": "dft", "known_error": "In our tests on 74 crystals, 83 quadrupole couplings of various elements lay typically 10% from the measured ones, and within 25% four times in five, though small ones can be far off."}, "notes": ["The gradients are for atoms at rest. Vzz is the tensor's principal value of largest size. A coupling is the size of eQVzz/h, for the isotope's tabulated quadrupole moment Q (Stone, IAEA, INDC(NDS)-0833, 2021).", "Spin–orbit coupling is left out, which can move the gradients at and beside Sn. In our tests it moved some heavy elements' by next to nothing, and Bi's in Bi₂Se₃ by over half."], "caution": "Some of these results are doubtful; see the notes after them.", "values": {"sites": {"Y": {"Vzz_1e21_V_per_m2": 3.97, "asymmetry": 0.33}, "Sn": {"Vzz_1e21_V_per_m2": 15.9, "asymmetry": 0.47}, "Ge": {"Vzz_1e21_V_per_m2": -11.1, "asymmetry": 0.93, "Vzz_axis": "along c", "isotope": "73Ge", "quadrupole_coupling_size_MHz": 52.8, "highest_NQR_line_MHz": 8.15}}}, "structure": {"cell": {"a": 3.911, "b": 14.65, "c": 4.12}, "sites": [["Y", "4i", 0, 0.1341, 0], ["Sn", "2c", 0.5, 0, 0.5], ["Ge", "4j", 0, 0.3061, 0.5]], "relaxed_in": "r²SCAN", "starting_structure": "a calculated one from the Alexandria database"}, "ground_state": {"method": "r²SCAN", "program": "dft", "energy_above_hull_meV_per_atom": 82, "magnetic_order": "none"}, "notes_on_the_results": {"notes": ["By Löwdin's projections, Ge's p orbital along the axis of Vzz holds 1.16 electrons, and the two across it 0.90 each on average. These counts move charge from anions to cations, so they compare only between sites with like neighbours, and to about 0.03 electron. In our tests such counts followed large changes of a gradient, but not always those of about 10%.", "At Y and Sn, a coarser mesh of k-points may change the gradient by up to a quarter, or by 0.04 × 10²¹ V/m² where it is small.", "Where the asymmetry is near 1, Vzz's sign and axis say little."]}, "run_times": {"this_property": ["r²SCAN single point with electric field gradients (5 atoms, 3,528 k-points): 11 s on 16 vCPUs (AMD EPYC).", "r²SCAN single point with electric field gradients (5 atoms, 1,728 k-points): 18 s on 4 vCPUs (AMD EPYC).", "r²SCAN single point (5 atoms, 800 k-points): 30 s on 4 vCPUs (Intel Xeon).", "Together these used 6.1 vCPU-minutes."]}}